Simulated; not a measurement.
{"material": "amorphous Al₅₄Si₂₃Sr₂₃ oxide", "family": "silicate, aluminate and oxynitride glasses", "design": {"Al": 54, "Mg": 0, "Sr": 23, "La": 0, "Y": 0, "Sc": 0, "Ta": 0, "Ti": 0, "nitrogen": 0}, "nominal_atomic_percent": {"Al": 21.6, "Si": 9.2, "Sr": 9.2, "O": 60.0}, "method": "A learned potential (a NEP fitted to r²SCAN) cooled 16 melts of about 398 atoms from 3430 K at 7 K/ps in LAMMPS. Anions were kept from pairing in the melts, and any percentage of N in the name is of the anions. The densities and neighbours are the potential's, at 300 K, over the 16 that stayed amorphous. The mean coordination counts the anions around a cation, which lie within 2.4 Å of Al, 2.1 Å of Si and 3.3 Å of Sr. The neighbours are counted in the same way. The rest are means over small cells, which the potential quenched faster. r²SCAN in the DFT code relaxed the atoms without spin, in a cell whose volume the potential had set, and HSE06 was run on the result. A gap lies between a cell's highest filled and lowest empty levels at Γ, so tail and defect states count. The formation energy is from the elements' crystals and O₂ and N₂ molecules, with no correction. The quench is many orders of magnitude faster than any real melt's, and the glass has no hydrogen or pores, so a deposited film may be denser or lighter. This composition may crystallise or unmix when it is really melted.", "check_against_measurements": {"summary": "This method's density was compared with 56 measurements on bulk silicate, aluminate and oxynitride glasses, of which 23 were new after the potential's last refit. It was 4% low on average and 11% low at worst, in the only glass with Ta, and a change between two glasses was off by 3.7% (root mean square). Only one glass had Ti, and every one with nitrogen also had Mg, Sr, Sc, Y or La. The number density is the same quantity over the known mean mass, so it has the same errors. No deposited film was compared, and nor was any gap, formation energy or coordination number.", "properties": {"density": {"bar": "met", "least_change_taken_as_resolved": "8%"}, "number density": {"bar": "met", "least_change_taken_as_resolved": "8%"}}}, "density_g_per_cm3": {"mean": 3.122, "standard_error": 0.007}, "atoms_per_nm3": {"mean": 72.097, "standard_error": 0.187}, "mean_coordination": {"mean": 4.78, "standard_error": 0.011}, "formation_energy_ev_per_atom": {"mean": -3.153, "standard_error": 0.005}, "r2scan_gap_ev": {"mean": 4.231, "standard_error": 0.075}, "hse06_gap_ev": {"mean": 5.296, "standard_error": 0.078}, "each_glass_density_g_per_cm3": [3.118, 3.117, 3.179, 3.101, 3.102, 3.108, 3.128, 3.194, 3.087, 3.124, 3.076, 3.125, 3.119, 3.125, 3.109, 3.139], "neighbours": {"Al": {"O": {"number": 4.13, "distance_angstrom": 1.786}}, "Si": {"O": {"number": 4.0, "distance_angstrom": 1.634}}, "Sr": {"O": {"number": 7.083, "distance_angstrom": 2.704}}}, "small_cells": {"asked": 6, "relaxed": 6, "with_hse06": 6, "whose_relaxation_ended_early": 0, "with_crystalline_order": 0}, "run_times": ["a learned potential's quench at 7 K/ps in LAMMPS, 4 melts to a run, 4 runs (397 to 400 atoms): 3,389 to 3,742 s each on 4 vCPUs (AMD EPYC).", "a learned potential's quench of 6 small cells in LAMMPS (80 atoms): 233 s on 4 vCPUs (AMD EPYC).", "r²SCAN relaxation, 6 runs (78 to 83 atoms): 24 to 81 s each on 16 vCPUs (AMD EPYC, Intel Xeon).", "r²SCAN single point, 6 runs (78 to 83 atoms): 7 to 11 s each on 16 vCPUs (AMD EPYC, Intel Xeon).", "HSE06 single point, 6 runs (78 to 83 atoms): 14 to 24 s each on 16 vCPUs (AMD EPYC, Intel Xeon)."]}